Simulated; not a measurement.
{"reaction": "Sn(SiMe3)4 → Sn(SiMe3)3 + SiMe3", "what": "Loss of SiMe3 from tetrakis(trimethylsilyl)tin as a radical, in the gas", "ligands": {"SiMe3": "trimethylsilyl"}, "about": "Each species is calculated as one uncharged molecule in vacuum, in its lowest form found, whatever its form in a real solid, liquid or vapour. Molecules are chosen to fill series, and some have never been made.", "series": ["Loss of SiMe3 from M(SiMe3)4 as a radical, in the gas", "Loss of X from SnX4 as a radical, in the gas", "Loss of SiMe3 from Sn(SiMe3)Z3 as a radical, in the gas"], "method": {"program": "The DFT code, in Gaussian basis sets, with all electrons and scalar relativity (X2C).", "structures": "Shapes, conformers and spins were searched with the learned potential OrbMol-v2. The lowest few of each spin were then relaxed in PBE0-D3(BJ), which also gave the harmonic vibrations. That used x2c-TZVPPall on C and H, and the energies' basis on other atoms.", "energies": "Single points on those structures, each with a search for lower electronic states, in x2c-TZVPPall (quadruple zeta from K on) with added diffuse functions, and with no counterpoise correction. Open shells are unrestricted, and so is a singlet where that lowers it. Each species has the spin that is lowest in ωB97M-V, which is the main method. ωB97M(2) is a double hybrid.", "thermal_terms": "An ideal gas at 1 bar, of rigid rotors with PBE0-D3(BJ)'s unscaled harmonic vibrations. The entropy of modes under about 100 cm⁻¹ is damped by Grimme's formula. Only one conformer counts, so entropies and free energies of floppy molecules are rough. All the methods share these terms, and the spin–orbit shift.", "charges_and_bond_orders": "Intrinsic charges and spin populations come from the DFT code's own form of intrinsic atomic orbitals, and bond orders are Wiberg–Mayer indices in similar orbitals.", "spin_orbit_coupling": "Its shift is that of self-consistent two-component PBE0, in a triple-zeta basis with spin–orbit core potentials on heavy atoms. A light degenerate radical has its first-order lowering instead, and a free F, Cl or Br atom has its hydride's shift plus that lowering (an atom's from the DFT code's built-in PBE atom)."}, "check_against_measurements": "On 36 measured main-group bond enthalpies (nearly all to H, halogens or alkyls, and none of them to Ga or In), ωB97M-V is off by a mean of 10 kJ/mol (3.1%), and passes the marks that were set beforehand. Its changes between like molecules are 18% off, and 40 of the 40 clear ones have the right sign. The other methods' mean errors are PBE0-D3(BJ) 4.7% on 39, r²SCAN-D4 5.4% on 39, ωB97M(2) 3.3%, CCSD(T) 3.3% on 38. Cases that the two ωB97M functionals were probably fitted to don't count for those.", "check_of_the_search": "Of 139 random reactions that were searched again, with 2.5 times the effort and other random starts, 0 of 263 species and 2 of 32 saddles came out over 4 kJ/mol lower. The largest fall in a barrier was 41 kJ/mol (13%). The reaction enthalpies moved by a mean of 0.1 kJ/mol (0.04%). That leaves out 1 whose repeat hadn't ended.", "products_less_reactants": {"enthalpy_at_298_K_kJ_per_mol": {"ωB97M-V": 287.8, "PBE0-D3(BJ)": 276.2, "r²SCAN-D4": 257.7, "ωB97M(2)": 288.8}, "agreement": "The 4 values agree on its sign. They span 31 kJ/mol, or 11% of ωB97M-V's.", "its_parts_kJ_per_mol": {"ωB97M-V electronic energy": 294.8, "spin–orbit shift": -0.4, "PBE0-D3(BJ) zero-point energy": -6.0, "heating to 298 K": -0.5}, "PBE0-D3(BJ)_entropy_at_298_K_J_per_mol_K": 212, "ωB97M-V_Gibbs_energy_at_1_bar_kJ_per_mol": {"298 K": 225, "500 K": 180, "700 K": 135}, "D3(BJ)_dispersion's_part_of_PBE0's_value_kJ_per_mol": 32.8}, "the_broken_bond_in_PBE0-D3(BJ)": {"ligand": "SiMe3", "distances_Å": {"Sn–Si": 2.567}, "bond_order": 0.92, "relaxed_force_constant_N_per_m": 132, "ligand's_intrinsic_charge_e": 0.04, "ligand's_Bader_charge_e": 0.0, "electronic_energy_to_part_the_unrelaxed_fragments_kJ_per_mol": 284, "their_relaxation_afterwards_kJ_per_mol": {"the rest": -1, "the ligand": -1}}, "ceilings_on_the_rate": {"method": "A rough ceiling, as no path was searched: the equilibrium constant, times the rate at which the two products would rejoin if every collision of hard spheres 5 Å across did so, and at most kT/h. A barrier to rejoining, a change of spin or the need to line up makes the real rate lower, perhaps by powers of ten. It's the forward rate alone, in the high-pressure limit, so a small molecule at a reactor's pressure can be far slower, and a surface far faster. The rates aren't checked against measurements, and an error of 10 kJ/mol changes one 8-fold at 300 °C. The methods share their entropies, whose error can be tenfold too, and isn't in the spread.", "200 °C": {"log10_of_the_rate_per_s": {"ωB97M-V": -10.8, "PBE0-D3(BJ)": -9.5, "r²SCAN-D4": -7.5, "ωB97M(2)": -10.9}, "spread_across_methods_in_powers_of_ten": 3.4, "in_ωB97M-V": {"set_by": "the products' parting", "ΔH_kJ_per_mol": 285, "log10_of_the_prefactor_of_exp(−ΔH/RT)_per_s": 20.7}}, "300 °C": {"log10_of_the_rate_per_s": {"ωB97M-V": -5.2, "PBE0-D3(BJ)": -4.2, "r²SCAN-D4": -2.5, "ωB97M(2)": -5.3}, "spread_across_methods_in_powers_of_ten": 2.8, "in_ωB97M-V": {"set_by": "the products' parting", "ΔH_kJ_per_mol": 284, "log10_of_the_prefactor_of_exp(−ΔH/RT)_per_s": 20.6}}, "400 °C": {"log10_of_the_rate_per_s": {"ωB97M-V": -1.3, "PBE0-D3(BJ)": -0.4, "r²SCAN-D4": 1.0, "ωB97M(2)": -1.4}, "spread_across_methods_in_powers_of_ten": 2.4, "in_ωB97M-V": {"set_by": "the products' parting", "ΔH_kJ_per_mol": 282, "log10_of_the_prefactor_of_exp(−ΔH/RT)_per_s": 20.6}}}, "species": [{"species": "Sn(SiMe3)4", "name": "tetrakis(trimethylsilyl)tin", "formula": "C12H36Si4Sn", "spin": "singlet", "starts_relaxed": {"by the learned potential": 32, "by DFT, until clearly higher": 2}, "in_PBE0-D3(BJ)": {"bonds_to_the_centre": [{"ligand": "SiMe3", "count": 4, "distances_Å": {"Sn–Si": 2.567}, "bond_order": 0.92, "relaxed_force_constant_N_per_m": 132, "ligand's_intrinsic_charge_e": 0.04}], "angles_degrees": {"Si–Sn–Si": [109, 110]}, "centre's_charge_e": {"intrinsic": -0.14, "Bader": 0.0}, "dipole_moment_D": 0.01, "highest_filled_level_eV": -6.32, "orbital_gap_eV": 5.95, "zero_point_energy_kJ_per_mol": 1170.0, "entropy_at_298_K_J_per_mol_K": 846, "strongest_harmonic_infrared_bands_[cm⁻¹,km/mol]": [[846, 585], [858, 695], [1266, 170], [3037, 153], [3118, 177]], "atoms_Å": "Sn 0.000 0.000 0.000; C -2.432 -2.541 1.022; Si -0.599 -2.171 1.232; C -0.215 -1.996 3.065; C 0.400 -3.603 0.531; H -2.700 -3.477 1.521; H -2.696 -2.633 -0.034; H -3.044 -1.744 1.450; H -0.488 -2.906 3.608; H -0.767 -1.162 3.505; H 0.849 -1.814 3.228; H 0.178 -3.755 -0.528; H 1.472 -3.417 0.623; H 0.171 -4.533 1.060; C 1.714 -1.354 -2.942; Si 0.116 -0.454 -2.523; C -1.343 -1.521 -3.046; C 0.060 1.168 -3.474; H 1.766 -1.578 -4.011; H 2.584 -0.748 -2.683; H 1.789 -2.296 -2.395; H -2.291 -1.036 -2.803; H -1.324 -2.487 -2.537; H -1.324 -1.707 -4.124; H 0.129 0.991 -4.551; H 0.886 1.821 -3.185; H -0.872 1.704 -3.280; C -2.237 1.771 2.294; Si -1.797 1.771 0.465; C -1.159 3.476 -0.011; C -3.343 1.393 -0.538; H -2.988 2.535 2.514; H -2.642 0.804 2.599; H -1.359 1.973 2.910; H -1.924 4.240 0.160; H -0.279 3.744 0.578; H -0.877 3.510 -1.065; H -3.130 1.418 -1.609; H -3.733 0.402 -0.299; H -4.129 2.125 -0.333; C 2.953 2.134 -0.379; Si 2.277 0.852 0.820; C 2.091 1.638 2.519; C 3.491 -0.581 0.935; H 3.914 2.524 -0.032; H 3.104 1.702 -1.371; H 2.265 2.975 -0.484; H 1.416 2.496 2.482; H 1.684 0.925 3.239; H 3.058 1.986 2.895; H 3.145 -1.331 1.650; H 3.611 -1.073 -0.032; H 4.475 -0.232 1.263"}}, {"species": "Sn(SiMe3)3", "name": "tris(trimethylsilyl)tin", "formula": "C9H27Si3Sn", "spin": "doublet", "⟨S²⟩_in_ωB97M-V": 0.753, "starts_relaxed": {"by the learned potential": 32, "by DFT, until clearly higher": 2}, "in_PBE0-D3(BJ)": {"bonds_to_the_centre": [{"ligand": "SiMe3", "count": 3, "distances_Å": {"Sn–Si": 2.574}, "bond_order": 0.93, "relaxed_force_constant_N_per_m": 125, "ligand's_intrinsic_charge_e": 0.04}], "angles_degrees": {"Si–Sn–Si": [112]}, "centre's_charge_e": {"intrinsic": -0.12, "Bader": -0.07}, "centre's_intrinsic_spin_population": 0.92, "dipole_moment_D": 0.59, "highest_filled_level_eV": -4.99, "orbital_gap_eV": 2.62, "zero_point_energy_kJ_per_mol": 876.5, "entropy_at_298_K_J_per_mol_K": 721, "strongest_harmonic_infrared_bands_[cm⁻¹,km/mol]": [[843, 581], [858, 437], [1265, 162], [3037, 114], [3118, 116]], "atoms_Å": "Sn 0.000 0.000 0.000; C 2.275 1.640 2.389; Si 2.347 0.772 0.725; C 3.501 -0.708 0.835; C 3.014 1.974 -0.561; H 3.267 1.997 2.680; H 1.914 0.966 3.169; H 1.603 2.499 2.353; H 3.582 -1.214 -0.129; H 3.142 -1.435 1.566; H 4.504 -0.392 1.135; H 3.069 1.508 -1.547; H 4.018 2.311 -0.288; H 2.374 2.856 -0.644; C 0.701 -3.438 -1.119; Si 0.119 -1.802 -1.835; C 1.341 -1.247 -3.157; C -1.573 -2.024 -2.622; H 1.681 -3.333 -0.648; H 0.782 -4.194 -1.904; H 0.005 -3.805 -0.363; H 1.402 -1.990 -3.959; H 1.040 -0.295 -3.599; H 2.342 -1.120 -2.739; H -2.313 -2.337 -1.883; H -1.536 -2.784 -3.408; H -1.922 -1.092 -3.072; C -0.990 2.503 -2.465; Si -1.471 1.987 -0.719; C -1.198 3.439 0.444; C -3.286 1.504 -0.707; H -1.592 3.356 -2.793; H -1.148 1.687 -3.174; H 0.062 2.791 -2.516; H -1.813 4.292 0.146; H -0.153 3.758 0.434; H -1.458 3.176 1.471; H -3.470 0.656 -1.370; H -3.610 1.219 0.296; H -3.909 2.338 -1.043"}}, {"species": "SiMe3", "name": "trimethylsilyl radical", "formula": "C3H9Si", "smiles": "C[Si](C)C", "spin": "doublet", "⟨S²⟩_in_ωB97M-V": 0.751}], "run_times": ["search over shapes, conformers and spins, with the learned potential OrbMol-v2, 3 runs (13 to 53 atoms): 19 to 676 s each on 4 vCPUs (AMD EPYC).", "PBE0-D3(BJ) relaxations and vibrations, in the DFT code (53 atoms): 673 s on 32 vCPUs (AMD EPYC).", "single points in four functionals, with PBE0's charges and bond orders, in the DFT code (53 atoms): 362 s on 32 vCPUs (AMD EPYC).", "PBE0-D3(BJ) relaxations and vibrations, in the DFT code (40 atoms): 1,145 s on 16 vCPUs (AMD EPYC).", "single points in four functionals, with PBE0's charges and bond orders, in the DFT code (40 atoms): 252 s on 16 vCPUs (AMD EPYC).", "PBE0-D3(BJ) relaxations and vibrations, in the DFT code (13 atoms): 36 s on 4 vCPUs (AMD EPYC).", "single points in four functionals, with PBE0's charges and bond orders, in the DFT code (13 atoms): 38 s on 4 vCPUs (AMD EPYC).", "PBE0 single points without and with spin–orbit coupling, in the DFT code, 2 runs (40 to 53 atoms): 79 to 162 s each on 16 vCPUs (AMD EPYC).", "PBE0 single points without and with spin–orbit coupling, in the DFT code (13 atoms): 22 s on 4 vCPUs (AMD EPYC).", "PBE0-D3(BJ) single points of the two unrelaxed fragments, in the DFT code (40 atoms): 21 s on 16 vCPUs (AMD EPYC)."]}